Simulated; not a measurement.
{"defect": "In in place of P (an antisite)", "place": "5.2 Å into the InP from interface 1, the (001) interface of In₀.₅Ga₀.₅As under InP", "stack": "In₀.₅Ga₀.₅As on InP(001)", "series": ["In on the P site of InP in a stack of In₀.₅Ga₀.₅As on InP(001), by its depth at interface 1, the (001) interface of In₀.₅Ga₀.₅As under InP"], "model": "The clean cell has 192 atoms and is 11.8 × 11.8 Å in the plane. It repeats 19 Å of In₀.₅Ga₀.₅As and 16 Å of InP, with no vacuum. The cell is a coherent (001) superlattice of 19 Å of In₀.₅Ga₀.₅As and 16 Å of InP, with InP's r²SCAN lattice constant in the plane (a = 5.907 Å). The In₀.₅Ga₀.₅As is stretched by 0.3%. An alloy is ordered, so that each site's four neighbours have their sublattice's mean composition, and its band edges differ somewhat from a random one's. Both interfaces have In–As bonds. It was built from the ideal lattices, and r²SCAN relaxed its atoms and its period.", "method": "Plane-wave PAW DFT in our DFT code, with waves that fade out about a cutoff of 510 eV and end at 561, the one k-point (¼, ¼, ¼) and 0.01 eV of Gaussian smearing. The meta-GGA r²SCAN and the screened hybrid HSE06 each relaxed all the atoms, at a fixed lattice. The learned potential PET-MAD, which knows no charge, relaxed 46 starts near this site and proposed 10 forms. Rough neutral single points, and then the relaxed states' orbitals, suggested which charges could be stable with the Fermi level between about -0.5 and 1.2 eV on HSE06's scale below. No charge past ±4 was tried, nor past ±2 in a cell that differs from the clean one only by an O atom or an added H. r²SCAN relaxed the likeliest forms, and some that were built by rule, with the charge +4, +3, +2, +1, 0, −1 or −2. In each charge that it held, it also relaxed any new form among the lowest two that another learned potential found from those forms and 32 or more distortions. That search had two rounds, whose starts and forms are counted together, repeats included. The second had more and other distortions, and handed up to twice as many forms to r²SCAN. HSE06 relaxed the lowest of them and further starts, with the charge +2, +1, 0, −1 or −2. Each charge's lowest state was then solved again, in every functional, with a free spin and a search for lower electronic states. A charge counts only if it stays at the defect. Its periodic images are removed by this study's own solution of Komsa and Pasquarello's model, with a Gaussian charge and a fitted dipole between layers of calculated permittivity, lined up at the far atoms. As a check, HSE06 relaxed each state again in a cell of twice the area, without that search. A layer's band edges are calculated apart, in the same functional on a k-mesh, and lined up by the potential at its inner atoms. They are the bulk material's, and lack a thin layer's confinement, though a monolayer's are those of the lone sheet. A crystal's have r²SCAN's shift from spin–orbit coupling, which nothing else has, and a glass's lie in the tails of its bands. No energy has vibrations or temperature.", "known_errors": "Against 10 measured levels of dangling bonds at Si and SiC under SiO₂, HSE06 was 0.58 eV off on average (28% of the gap). That failed our check, as it did no better between like cases than predicting no change. On Si its +1/0 levels were on average 0.31 eV too low (28%), and its 0/−1 levels 0.13 eV too high (12%). On SiC those of a C adatom over a second-layer C, which may not be the measured centre, were 2.01 eV too high (62%). Against 46 measured levels of main-group defects in bulk crystals, placed in the middle of such stacks' channels, HSE06 gave a value for 43, and was 0.13 eV off on average (7% of the gap). That missed our marks, but beat predicting no change between like cases. Against 24 measured levels of transition metals placed likewise, HSE06 was 0.18 eV off on average (13% of the gap). That passed our check. Against 7 measured valence offsets of heterojunctions, HSE06 was 0.12 eV off on average (23% of their size). That missed our marks, but beat predicting no change between like cases. HSE06's isotropic hyperfine couplings were a median of 22% from 9 measured ones. That missed our marks, but beat predicting no change between like cases. This stack's HSE06 barrier for holes from In₀.₅Ga₀.₅As into InP, as a mean over its interfaces, is 0.11 eV (33%) over the median of 3 laboratories' measurements. A 4×4 k-mesh moved r²SCAN's formation energies of seven defects by up to 0.03 eV (about 1%) in a stack on Si that is 12 Å wide, and a Si vacancy's by 0.18 eV (about 5%) in one of 11 Å. The search for forms had one round unless the method says two, and it can miss a lower one, above all in a glass. After one round, a harder search put some charge over 0.1 eV lower in r²SCAN in 18 of 70 random defects, by 0.55 eV on average (19% of those formation energies) and up to 1.3. After two, a third round did so in 8 of 50 others, by 0.47 eV on average (23% of those formation energies) and up to 1.0. A state with fewer than two unpaired electrons had our DFT code's light search for lower electronic states, and its standard one lowered none of 180 such states. In 139 defects, VASP's r²SCAN levels on the same structures differed by 0.02 eV on average (0.8% of the first layer's HSE06 gap).", "notes": ["A cell of twice the area moves HSE06's energy of charge +2 by +0.20 eV, so the values aren't converged to better than that.", "At a level outside the gap of In₀.₅Ga₀.₅As, one of the two charges would in time give its carrier to those bands. It stays at the defect here, since this thin cell's gap is wider or its own atoms hold it."], "conventions": "Edges, levels and orbitals count from each functional's own valence edge of In₀.₅Ga₀.₅As, where that layer comes nearest to the defect. A formation energy has the Fermi level there, and exchanges atoms with tetragonal In and black P. A solid element has its r²SCAN structure, a dense k-mesh, and no spin unless it's Cr, Mn, Fe, Co or Ni. A hybrid's energy for a metal is a doubtful zero, as the program often warned there of an unstable state, and its search lowered Co and Ni by 0.1 to 0.3 eV an atom. Atoms keep their numbers in the clean stack. The near atoms' places count from the defect's centre, with z across the layers. Each is at its periodic image nearest that, so a bond may cross the cell's edge. An IAO charge is an atom's charge in our DFT code's intrinsic atomic orbitals. A distortion includes any shift of whole layers against each other, which so small a cell can exaggerate.", "the_site_in_the_clean_stack_in_HSE06": {"atoms": [{"atom": "P130", "bonds_angstrom": ["In 2.551", "In 2.556", "In 2.558", "In 2.558"], "bond_angles_degrees": [109.0, 109.0, 109.5, 109.7, 109.8, 109.8], "iao_charge": -0.32}]}, "band_edges_eV": {"HSE06": {"In₀.₅Ga₀.₅As": {"valence": 0.0, "conduction": 0.51}, "InP": {"valence": -0.46, "conduction": 0.86}}, "HISS": {"In₀.₅Ga₀.₅As": {"valence": 0.0, "conduction": 0.83}, "InP": {"valence": -0.5, "conduction": 1.2}}, "TASK": {"In₀.₅Ga₀.₅As": {"valence": 0.0, "conduction": 0.82}, "InP": {"valence": -0.47, "conduction": 1.32}}, "r²SCAN": {"In₀.₅Ga₀.₅As": {"valence": 0.0, "conduction": 0.19}, "InP": {"valence": -0.42, "conduction": 0.58}}, "G₀W₀ from HSE06, in the bulk crystal, on HSE06's scale, with no like correction to the defect's levels": {"known_error": "G₀W₀'s edges aren't shown to be better than the hybrids'. It has no vertex terms or vibrations, its gap of Si is 1.41 eV, or 26% over the 1.12 measured at room temperature, and a start from r²SCAN made seven crystals' gaps 6 to 15% narrower.", "In₀.₅Ga₀.₅As": {"valence": -0.54, "conduction": 0.13}, "InP": {"valence": -1.03, "conduction": 0.44}}}, "lowest held charges as the Fermi level rises through the gap of In₀.₅Ga₀.₅As": {"HSE06": ["+1", "0", "−1"], "HISS": ["+1", "0", "−1"], "TASK": ["+1", "0", "−1"], "r²SCAN": ["0"]}, "charge_transition_levels": [{"charges": "+2/+1", "eV": {"HSE06": -0.21, "HISS": -0.23, "TASK": -0.44, "r²SCAN": -0.31}, "against In₀.₅Ga₀.₅As": {"under the valence edge": ["HSE06", "HISS", "TASK", "r²SCAN"]}, "in_HSE06": {"both_charges_can_be_the_lowest": true, "mass_weighted_distortion_angstrom_root_u": 5.8, "from the edges of In₀.₅Ga₀.₅As, eV": {"over_valence": -0.21, "under_conduction": 0.72}, "from the edges of InP, eV": {"over_valence": 0.25, "under_conduction": 1.07}, "at the fixed atoms of charge +2": {"vertical_level_eV": 0.08, "relaxation_energy_eV": 0.29}, "eV in a cell of twice the area": -0.4}}, {"charges": "+1/0", "eV": {"HSE06": 0.14, "HISS": 0.25, "TASK": 0.08, "r²SCAN": -0.04}, "against In₀.₅Ga₀.₅As": {"in the gap": ["HSE06", "HISS", "TASK"], "under the valence edge": ["r²SCAN"]}, "in_HSE06": {"both_charges_can_be_the_lowest": true, "mass_weighted_distortion_angstrom_root_u": 3.4, "from the edges of In₀.₅Ga₀.₅As, eV": {"over_valence": 0.14, "under_conduction": 0.37}, "from the edges of InP, eV": {"over_valence": 0.6, "under_conduction": 0.72}, "at the fixed atoms of charge +1": {"vertical_level_eV": 0.4, "relaxation_energy_eV": 0.26}, "at the fixed atoms of charge 0": {"vertical_level_eV": -0.08, "relaxation_energy_eV": 0.22}, "eV in a cell of twice the area": 0.21}}, {"charges": "0/−1", "eV": {"HSE06": 0.47, "HISS": 0.6, "TASK": 0.43, "r²SCAN": 0.27}, "against In₀.₅Ga₀.₅As": {"in the gap": ["HSE06", "HISS", "TASK"], "over the conduction edge": ["r²SCAN"]}, "in_HSE06": {"both_charges_can_be_the_lowest": true, "from the edges of In₀.₅Ga₀.₅As, eV": {"over_valence": 0.47, "under_conduction": 0.05}, "from the edges of InP, eV": {"over_valence": 0.93, "under_conduction": 0.39}, "at the fixed atoms of charge 0": {"vertical_level_eV": 0.69, "relaxation_energy_eV": 0.22}, "at the fixed atoms of charge −1": {"vertical_level_eV": 0.26, "relaxation_energy_eV": 0.21}, "eV in a cell of twice the area": 0.51}}, {"charges": "−1/−2", "eV": {"HSE06": 0.88, "HISS": 1.02, "TASK": 0.86, "r²SCAN": 0.69}, "against In₀.₅Ga₀.₅As": {"over the conduction edge": ["HSE06", "HISS", "TASK", "r²SCAN"]}, "in_HSE06": {"both_charges_can_be_the_lowest": true, "from the edges of In₀.₅Ga₀.₅As, eV": {"over_valence": 0.88, "under_conduction": -0.36}, "from the edges of InP, eV": {"over_valence": 1.34, "under_conduction": -0.02}, "at the fixed atoms of charge −1": {"vertical_level_eV": 1.1, "relaxation_energy_eV": 0.23}, "at the fixed atoms of charge −2": {"vertical_level_eV": 0.66, "relaxation_energy_eV": 0.22}, "eV in a cell of twice the area": 0.8}}], "U = E(q+1) + E(q−1) − 2E(q), in eV, by q": {"+1": {"HSE06": 0.35, "HISS": 0.48, "TASK": 0.52, "r²SCAN": 0.28}, "0": {"HSE06": 0.33, "HISS": 0.35, "TASK": 0.35, "r²SCAN": 0.31}, "−1": {"HSE06": 0.41, "HISS": 0.42, "TASK": 0.43, "r²SCAN": 0.41}}, "charge_states": [{"charge": "+2", "formation_energy_eV": {"HSE06": 3.08, "HISS": 3.03, "r²SCAN": 3.16}, "in_HSE06": {"net_spin_moment_mu_B": 0, "atoms": [{"atom": "In193", "bonds_angstrom": {"In125": 2.723, "In122": 2.774, "In137": 3.178, "In142": 3.192}, "bond_angles_degrees": [102.4, 104.3, 104.6, 109.7, 109.9, 123.8], "iao_charge": 0.12}], "new_bonds_angstrom": {"In122–In193": 2.77, "In125–In193": 2.72, "In137–In193": 3.18, "In142–In193": 3.19}, "largest_move_of_a_host_atom_angstrom": {"within 5 Å": 0.5, "beyond": 0.1}, "localised_orbitals": [{"eV": 0.07, "spin": "both", "filling": 0.0, "share_on_the_near_atoms": 0.76, "largest_shares": {"In193": 0.27, "In137": 0.08, "In142": 0.08, "In122": 0.07}}, {"eV": 0.28, "spin": "both", "filling": 0.0, "share_on_the_near_atoms": 0.8, "largest_shares": {"In193": 0.29, "In137": 0.12, "In142": 0.12, "P134": 0.06}}], "included_correction_for_periodic_images_eV": 0.1, "near_atoms_angstrom": {"In193": [0.0, 0.0, -0.18], "In125": [1.67, 1.67, -1.52], "In122": [-1.76, -1.76, -1.41], "In137": [-1.83, 1.67, 1.82], "In142": [1.68, -1.83, 1.82], "P114": [-0.05, -2.95, -2.91], "P120": [-2.97, -0.07, -2.91], "P118": [2.97, -0.02, -2.95], "P145": [-0.01, 2.92, 3.0], "P135": [-3.0, 2.92, -0.01], "P150": [2.92, -0.01, 3.0], "P134": [2.92, -3.01, -0.01], "P113": [0.0, 2.98, -2.95], "P133": [3.04, 3.03, 0.07], "P152": [-3.05, -0.1, 3.05], "P146": [-0.1, -3.06, 3.05], "P136": [-3.14, -3.14, 0.11]}}, "change of HSE06's formation energy in a cell of twice the area, eV": 0.2}, {"charge": "+1", "formation_energy_eV": {"HSE06": 2.87, "HISS": 2.8, "r²SCAN": 2.85}, "in_HSE06": {"net_spin_moment_mu_B": 3, "atoms": [{"atom": "In193", "bonds_angstrom": {"In137": 2.845, "In142": 2.847, "In122": 2.854, "In125": 2.86}, "bond_angles_degrees": [108.9, 109.0, 109.0, 109.2, 110.3, 110.4], "iao_charge": -0.04}], "new_bonds_angstrom": {"In122–In193": 2.85, "In125–In193": 2.86, "In137–In193": 2.85, "In142–In193": 2.85}, "largest_move_of_a_host_atom_angstrom": {"within 5 Å": 0.31, "beyond": 0.07}, "hirshfeld_spins": {"In193": 0.84, "In122": 0.23, "In125": 0.23, "In137": 0.22}, "hyperfine_couplings_MHz": [{"atom": "In122", "isotope": "In-115", "isotropic": 127.4, "principal_values": [93.8, 94.2, 194.2]}, {"atom": "In125", "isotope": "In-115", "isotropic": 120.6, "principal_values": [87.5, 87.7, 186.7]}, {"atom": "In193", "isotope": "In-115", "isotropic": -183.6, "principal_values": [-185.4, -183.8, -181.5]}, {"atom": "In137", "isotope": "In-115", "isotropic": 108.2, "principal_values": [75.1, 75.3, 174.2]}], "localised_orbitals": [{"eV": 0.37, "spin": "down", "filling": 0.0, "share_on_the_near_atoms": 0.75, "largest_shares": {"In193": 0.24, "In125": 0.16, "In122": 0.1, "P133": 0.05}}, {"eV": 0.46, "spin": "down", "filling": 0.0, "share_on_the_near_atoms": 0.77, "largest_shares": {"In193": 0.25, "In122": 0.1, "In142": 0.08, "In137": 0.06}}, {"eV": 0.6, "spin": "down", "filling": 0.0, "share_on_the_near_atoms": 0.81, "largest_shares": {"In193": 0.26, "In137": 0.14, "In142": 0.13, "P135": 0.07}}], "included_correction_for_periodic_images_eV": 0.03, "near_atoms_angstrom": {"In193": [-0.02, -0.03, 0.05], "In125": [1.61, 1.6, -1.64], "In122": [-1.68, -1.68, -1.58], "In137": [-1.68, 1.6, 1.7], "In142": [1.6, -1.68, 1.7], "P133": [2.94, 2.94, 0.06], "P118": [2.97, -0.08, -2.96], "P113": [-0.06, 2.98, -2.96], "P114": [-0.03, -3.01, -2.96], "P135": [-3.03, 2.94, 0.03], "P120": [-3.03, -0.05, -2.96], "P134": [2.95, -3.04, 0.03], "P145": [-0.03, 2.95, 3.05], "P150": [2.96, -0.03, 3.05], "P136": [-3.03, -3.04, 0.06], "P152": [-3.03, -0.05, 3.05], "P146": [-0.05, -3.04, 3.05]}}, "change of HSE06's formation energy in a cell of twice the area, eV": 0.0, "higher_forms_without_the_electronic_search": {"HSE06": [{"eV_higher": 0.03, "net_spin_moment_mu_B": 1, "new_bonds_angstrom": {"In122–In193": 2.75, "In125–In193": 2.7, "In137–In193": 3.21, "In142–In193": 2.85}}], "r²SCAN": [{"eV_higher": 0.03, "net_spin_moment_mu_B": 1, "new_bonds_angstrom": {"In122–In193": 2.78, "In125–In193": 2.69, "In137–In193": 3.0, "In142–In193": 2.83}}]}}, {"charge": "0", "formation_energy_eV": {"HSE06": 3.01, "HISS": 3.05, "r²SCAN": 2.81}, "in_HSE06": {"net_spin_moment_mu_B": 2, "atoms": [{"atom": "In193", "bonds_angstrom": {"In125": 2.686, "In122": 2.747, "In137": 2.823, "In142": 2.825}, "bond_angles_degrees": [105.9, 106.0, 107.5, 111.3, 111.3, 114.4], "iao_charge": -0.18}], "new_bonds_angstrom": {"In122–In193": 2.75, "In125–In193": 2.69, "In137–In193": 2.82, "In142–In193": 2.82}, "largest_move_of_a_host_atom_angstrom": {"within 5 Å": 0.24, "beyond": 0.08}, "hirshfeld_spins": {"In193": 0.53, "In137": 0.22, "In142": 0.22, "In122": 0.14}, "hyperfine_couplings_MHz": [{"atom": "In137", "isotope": "In-115", "isotropic": 312.4, "principal_values": [260.0, 260.9, 416.3]}, {"atom": "In142", "isotope": "In-115", "isotropic": 311.4, "principal_values": [259.3, 260.3, 414.7]}, {"atom": "In193", "isotope": "In-115", "isotropic": -138.3, "principal_values": [-276.2, -71.2, -67.6]}, {"atom": "In122", "isotope": "In-115", "isotropic": 210.6, "principal_values": [179.9, 181.8, 270.1]}], "localised_orbitals": [{"eV": -0.05, "spin": "down", "filling": 1.0, "share_on_the_near_atoms": 0.73, "largest_shares": {"In193": 0.22, "In125": 0.15, "In122": 0.08, "P133": 0.05}}, {"eV": 0.67, "spin": "down", "filling": 0.0, "share_on_the_near_atoms": 0.76, "largest_shares": {"In193": 0.23, "In122": 0.12, "In142": 0.08, "In137": 0.07}}, {"eV": 0.84, "spin": "down", "filling": 0.0, "share_on_the_near_atoms": 0.81, "largest_shares": {"In193": 0.24, "In137": 0.14, "In142": 0.13, "P135": 0.07}}], "included_correction_for_periodic_images_eV": 0.0, "near_atoms_angstrom": {"In193": [0.0, 0.0, 0.0], "In125": [1.57, 1.57, -1.52], "In122": [-1.66, -1.66, -1.42], "In137": [-1.68, 1.54, 1.67], "In142": [1.54, -1.69, 1.67], "P114": [-0.05, -2.98, -2.93], "P120": [-3.0, -0.07, -2.93], "P118": [2.98, -0.03, -2.96], "P113": [-0.01, 3.0, -2.96], "P145": [-0.04, 2.94, 3.02], "P150": [2.94, -0.04, 3.02], "P135": [-3.03, 2.94, 0.02], "P134": [2.94, -3.03, 0.03], "P133": [2.99, 2.99, 0.04], "P152": [-3.06, -0.07, 3.06], "P146": [-0.07, -3.06, 3.06], "P136": [-3.08, -3.09, 0.08]}}, "change of HSE06's formation energy in a cell of twice the area, eV": 0.07, "higher_forms_without_the_electronic_search": {"HSE06": [{"eV_higher": 0.03, "net_spin_moment_mu_B": 0, "new_bonds_angstrom": {"In122–In193": 2.67, "In125–In193": 2.67, "In137–In193": 2.93, "In142–In193": 2.83}}], "r²SCAN": [{"eV_higher": 0.04, "net_spin_moment_mu_B": 0, "new_bonds_angstrom": {"In122–In193": 2.67, "In125–In193": 2.67, "In137–In193": 2.87, "In142–In193": 2.82}}]}}, {"charge": "−1", "formation_energy_eV": {"HSE06": 3.48, "HISS": 3.65, "r²SCAN": 3.08}, "in_HSE06": {"net_spin_moment_mu_B": 1, "atoms": [{"atom": "In193", "bonds_angstrom": {"In122": 2.66, "In125": 2.663, "In142": 2.737, "In137": 2.753}, "bond_angles_degrees": [102.7, 109.7, 110.5, 110.9, 111.2, 111.7], "iao_charge": -0.32}], "new_bonds_angstrom": {"In122–In193": 2.66, "In125–In193": 2.66, "In137–In193": 2.75, "In142–In193": 2.74}, "largest_move_of_a_host_atom_angstrom": {"within 5 Å": 0.2, "beyond": 0.09}, "hirshfeld_spins": {"In193": 0.26, "In137": 0.16, "In142": 0.13, "P135": 0.08}, "hyperfine_couplings_MHz": [{"atom": "In137", "isotope": "In-115", "isotropic": 808.5, "principal_values": [727.1, 732.9, 965.5]}, {"atom": "In142", "isotope": "In-115", "isotropic": 683.3, "principal_values": [617.0, 623.6, 809.2]}, {"atom": "In193", "isotope": "In-115", "isotropic": -94.6, "principal_values": [-230.9, -226.5, 173.7]}, {"atom": "P135", "isotope": "P-31", "isotropic": 103.2, "principal_values": [69.8, 71.4, 168.4]}], "localised_orbitals": [{"eV": 0.16, "spin": "up", "filling": 1.0, "share_on_the_near_atoms": 0.74, "largest_shares": {"In193": 0.22, "In122": 0.18, "P114": 0.05, "P120": 0.05}}, {"eV": 0.21, "spin": "down", "filling": 1.0, "share_on_the_near_atoms": 0.75, "largest_shares": {"In193": 0.22, "In125": 0.17, "In122": 0.09, "P133": 0.05}}, {"eV": 0.26, "spin": "up", "filling": 1.0, "share_on_the_near_atoms": 0.76, "largest_shares": {"In193": 0.21, "In137": 0.12, "In142": 0.12, "P134": 0.08}}, {"eV": 0.28, "spin": "down", "filling": 1.0, "share_on_the_near_atoms": 0.76, "largest_shares": {"In193": 0.22, "In122": 0.11, "In142": 0.08, "In137": 0.06}}, {"eV": 1.06, "spin": "down", "filling": 0.0, "share_on_the_near_atoms": 0.8, "largest_shares": {"In193": 0.23, "In137": 0.15, "In142": 0.13, "P135": 0.07}}], "included_correction_for_periodic_images_eV": 0.03, "near_atoms_angstrom": {"In193": [-0.03, -0.03, -0.01], "In125": [1.5, 1.51, -1.55], "In122": [-1.6, -1.58, -1.49], "In142": [1.47, -1.55, 1.7], "In137": [-1.56, 1.48, 1.7], "P135": [-2.98, 2.89, 0.06], "P134": [2.9, -2.99, 0.07], "P133": [2.95, 2.95, 0.02], "P118": [2.98, -0.04, -2.98], "P113": [-0.03, 3.0, -2.99], "P114": [-0.07, -3.03, -2.97], "P120": [-3.05, -0.08, -2.98], "P145": [-0.02, 2.98, 3.07], "P150": [2.99, -0.03, 3.08], "P136": [-3.05, -3.05, 0.02], "P152": [-3.05, -0.06, 3.07], "P146": [-0.05, -3.06, 3.07]}}, "change of HSE06's formation energy in a cell of twice the area, eV": 0.11}, {"charge": "−2", "formation_energy_eV": {"HSE06": 4.36, "HISS": 4.68, "r²SCAN": 3.77}, "in_HSE06": {"net_spin_moment_mu_B": 0, "atoms": [{"atom": "In193", "bonds_angstrom": {"In137": 2.642, "In142": 2.644, "In122": 2.648, "In125": 2.65}, "bond_angles_degrees": [108.0, 108.8, 108.9, 110.1, 110.3, 110.7], "iao_charge": -0.44}], "new_bonds_angstrom": {"In122–In193": 2.65, "In125–In193": 2.65, "In137–In193": 2.64, "In142–In193": 2.64}, "largest_move_of_a_host_atom_angstrom": {"within 5 Å": 0.1, "beyond": 0.1}, "localised_orbitals": [{"eV": 0.48, "spin": "both", "filling": 1.0, "share_on_the_near_atoms": 0.76, "largest_shares": {"In193": 0.21, "In125": 0.18, "In122": 0.09, "P133": 0.06}}, {"eV": 0.56, "spin": "both", "filling": 1.0, "share_on_the_near_atoms": 0.77, "largest_shares": {"In193": 0.21, "In122": 0.12, "In142": 0.07, "In137": 0.06}}, {"eV": 0.71, "spin": "both", "filling": 1.0, "share_on_the_near_atoms": 0.79, "largest_shares": {"In193": 0.21, "In137": 0.14, "In142": 0.13, "P135": 0.08}}], "included_correction_for_periodic_images_eV": 0.13, "near_atoms_angstrom": {"In193": [-0.03, -0.03, 0.07], "In125": [1.47, 1.47, -1.52], "In122": [-1.56, -1.56, -1.46], "In142": [1.5, -1.58, 1.57], "In137": [-1.57, 1.5, 1.57], "P133": [2.94, 2.94, 0.03], "P118": [2.99, -0.05, -2.97], "P113": [-0.04, 3.0, -2.97], "P114": [-0.06, -3.03, -2.96], "P120": [-3.05, -0.08, -2.96], "P135": [-3.06, 2.96, 0.06], "P134": [2.97, -3.06, 0.06], "P145": [-0.06, 2.97, 3.06], "P150": [2.98, -0.06, 3.06], "P136": [-3.04, -3.04, 0.03], "P152": [-3.05, -0.02, 3.06], "P146": [-0.02, -3.05, 3.06]}}, "change of HSE06's formation energy in a cell of twice the area, eV": 0.04}], "to_add_to_HSE06's_formation_energies_eV": {"with P from InP that is in equilibrium with the element In": -0.67, "with In from InP that is in equilibrium with the element P": 0.67}, "charges_tried_and_not_held": {"r²SCAN": {"+4": "a hole lay in the stack's own filled states, wholly or in part", "+3": "a hole lay in the stack's own filled states, wholly or in part"}}, "agreement_of_the_functionals": {"formation_energies_of_one_sign": "5 of 5"}, "run_times": ["r²SCAN relaxation in our DFT code, 20 runs (192 atoms): 85 to 978 s each on 16 vCPUs (AMD EPYC, Intel Xeon).", "search of the defect's forms with the learned potential PET-MAD, 2 runs (192 atoms): 118 to 131 s each on 16 vCPUs (AMD EPYC).", "r²SCAN single point with a search for lower states in our DFT code, 6 runs (192 atoms): 127 to 1,184 s each on 32 vCPUs (AMD EPYC, Intel Xeon).", "r²SCAN rough single points on the proposed forms in our DFT code, 2 runs (192 atoms): 74 to 207 s each on 16 vCPUs (AMD EPYC, Intel Xeon).", "r²SCAN relaxation in our DFT code, 17 runs (192 atoms): 156 to 1,306 s each on 32 vCPUs (AMD EPYC, AMD EPYC 9755, Intel Xeon).", "relaxations with a learned potential, and not DFT, 10 runs (192 atoms): 3 to 10 s each on one shared H100.", "HSE06 relaxation in our DFT code, 8 runs (192 atoms): 293 to 2,280 s each on 32 vCPUs (AMD EPYC, AMD EPYC 9755, Intel Xeon).", "HSE06 single point with a search for lower states in our DFT code (192 atoms): 58 s on one H200.", "HSE06 single point with a search for lower states in our DFT code, 12 runs (192 atoms): 62 to 525 s each on one H100.", "HISS single point with a search for lower states in our DFT code, 6 runs (192 atoms): 76 to 172 s each on one H100.", "TASK single point with a search for lower states in our DFT code, 5 runs (192 atoms): 17 to 46 s each on one H100.", "TASK single point with a search for lower states in our DFT code (192 atoms): 143 s on 32 vCPUs (AMD EPYC).", "HSE06 relaxation in our DFT code, 6 runs (384 atoms): 61 to 416 s each on one H100."]}